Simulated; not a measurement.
{"formula": "PbEuTe2", "space_group": "P4/mmm", "property": "band gap", "method": {"name": "HSE06, without phonons or spin–orbit coupling", "program": "our DFT code", "known_error": "In our tests on three rock-salt chalcogenides of divalent europium, HSE06's gap was 1 to 1.5 eV narrower than the measured one, and we have no test on its other compounds."}, "notes": ["Whether the gap is direct is judged in the zone of the magnetic cell, which is twice as large as the crystal's primitive cell and folds its bands.", "With divalent europium this gap depends on the code: VASP's is usually about 0.3 eV narrower than our DFT code's.", "Spin–orbit coupling, which is left out, may narrow or close this gap.", "In our tests on 186 insulators with lead, it took 0.3 eV off the gap in the median, and up to 1.4.", "HSE06 with spin–orbit coupling isn't set up here for magnets.", "The remaining notes are on the crystal's structure and ground state.", "r²SCAN can make the volume of a compound of divalent Eu 5% too small.", "r²SCAN puts europium's filled 4f states too high, so the real gap may be much wider than r²SCAN's.", "r²SCAN+rVV10 can choose the wrong magnetic order, or give one to a crystal that really has none."], "structure": {"cell": {"a": 4.607, "c": 6.527}, "sites": [["Pb", "1a", 0, 0, 0], ["Eu", "1d", 0.5, 0.5, 0.5], ["Te", "1b", 0, 0, 0.5], ["Te", "1c", 0.5, 0.5, 0]], "relaxed_in": "r²SCAN+rVV10", "starting_structure": "a calculated one from the Materials Project"}, "values": {"band_gap_eV": 1.33, "gap_type": "direct", "least_direct_gap_eV": 1.33, "band_gap_with_spin_orbit_eV": null}, "ground_state": {"method": "r²SCAN+rVV10", "program": "our DFT code", "energy_above_hull_meV_per_atom": 5, "band_gap_eV": 0.2, "band_gap_with_spin_orbit_eV": 0.0, "magnetic_order": "antiferromagnetic"}, "run_times": {"this_property": ["Our DFT code, HSE06 single point with band energies (8 atoms, 45 k-points, bands at 6 k-points, spin-polarised): 37 s on 16 vCPUs (Intel Xeon)."]}}